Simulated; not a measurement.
{"formula": "Zn2TaN3", "space_group": "Cmc2_1", "property": "point defect", "of": {"defect": "Li on Zn's site"}, "method": {"name": "r²SCAN supercell at one k-point, searched from several starting structures in PBEsol, corrected for its size, and set against HSE06's band edges", "program": "VASP 6.6.1, with our DFT code for the band edges and the permittivity, and pydefect 0.10.1 for the correction", "known_error": "Twenty-four acceptors' levels were 0.26 eV from measured ones on average, and mostly too deep, and localised holes were up to 0.8 eV too deep; formation energies were 0.5 eV off for Schottky and Frenkel pairs, nearly all in halides, and a like calculation of neutral oxygen vacancies was 0.8 eV off."}, "notes": ["Charges from +1 to −1 were calculated, in a supercell of 72 atoms whose images lie 9.8 Å apart. There, at one mean-value k-point, away from Γ, VASP relaxed eight defect structures with PBEsol, and then, with r²SCAN, the best at each charge that the defect held. A relaxation stops, often at its first step in the second functional, once it is predicted to gain under 4 meV more in the first or 8 meV in the second, and that gain is counted. One that runs out of steps may have up to 50 meV left. The size correction (after Kumagai and Oba) uses a static permittivity of 11.3 to 12.6 by axis.", "The remaining notes are on the crystal's structure and ground state.", "The gap in r²SCAN is typically 20 to 30% too narrow, by our tests."], "caution": "Some of these results are doubtful; see the notes after them.", "values": {"host_band_gap_eV": 3.5, "stable_charges": [0, -1], "further_charges_may_be_stable": true, "transition_levels": [{"charges": "0/-1", "above_valence_band_eV": 0.36, "below_conduction_band_eV": 3.14}], "formation_energy_with_fermi_level_at_valence_band_top_eV": {"+1": 3.24, "0": 2.66, "-1": 3.02}, "formation_energy_with_fermi_level_in_mid_gap_eV": 1.28, "growth_for_these_energies": {"chemical_potentials_from_elements_at_0_K_eV": {"Li": -1.52, "Zn": 0.0}, "in_equilibrium_with": ["elemental Zn", "solid Ta₃N₅ from the Materials Project", "solid LiTaN₂ from the Materials Project"]}, "unpaired_electrons": {"0": 1, "-1": 0}}, "structure": {"cell": {"a": 9.798, "b": 5.733, "c": 5.376}, "sites": [["Zn", "8b", 0.1721, 0.1616, 0], ["Ta", "4a", 0, 0.3298, 0.4902], ["N", "4a", 0, 0.3462, 0.8588], ["N", "8b", 0.1596, 0.1699, 0.3776]], "relaxed_in": "r²SCAN", "starting_structure": "a calculated one from the Materials Project"}, "ground_state": {"method": "r²SCAN", "program": "our DFT code", "energy_above_hull_meV_per_atom": 0, "magnetic_order": "none"}, "notes_on_the_results": {"notes": ["Aligned by the mean electrostatic potential, HSE06's valence-band top lies 0.60 eV below r²SCAN's, and its conduction-band bottom 0.25 eV above r²SCAN's, whose gap is 2.65 eV with the supercell's settings. These values leave out spin–orbit coupling, which narrows the ground state's gap by 0.04 eV. Unless it is said below, a deep level stays put while those edges move, so its depth changes by that edge's shift.", "At the level (0/−1) the hole is localised on and around one N (one with 1 Li, 1 Ta and 2 Zn neighbours), though it is at the point of spreading. Its energy is taken from the orbital that it empties, in the distorted cell with that orbital filled, since r²SCAN would spread it out, and moves with the valence-band top from r²SCAN to HSE06. In our tests holes that spread this far over their neighbours came out 0.2 to 0.3 eV too deep in a cell of the usual size. It isn't known whether the defect can turn positive, since no starting structure put a second hole into the first one's distortion.", "At a charge of −1, it has 4 N at 2.07 to 2.18 Å, where Zn had 4 N at 2.01 to 2.13 Å. At a charge of 0 the defect has the localised hole. 21% of its orbital is on one N, with 15% in all on two more N nearby. The first N's bond to Ta, of 1.88 Å, lengthens by 0.04 Å, its 2 bonds to Zn, of 1.99 Å, lengthen by 0.01 Å, and its bond to Li, of 2.10 Å, lengthens by 0.04 Å.", "At a charge of +1 it or the atoms near it can rearrange, but the best such structure that was found misses being stable by 0.58 eV where it comes nearest: it has 4 N at 1.91 to 2.05 Å, where Zn had 4 N at 2.01 to 2.13 Å, and lies 0.5 Å off the site, and one N atom has moved 1.4 Å off its site.", "By these energies the crystal can't form from N₂ at 1000 K and 1 bar (−1.03 eV for N), so the growth that needs the least of that gas is taken, whether or not it is the best.", "The following capture's numbers are only for information, and aren't settled, since the carrier is loosely trapped, and in GaN such a one's emission came out 0.8 eV too low. At a charge of 0 the defect can capture an electron from the conduction-band bottom, which frees 3.14 eV. The atoms then move, by 1.1 amu^½ Å in mass-weighted distance, and give 0.29 eV to phonons, so the emission peaks at 2.85 eV. Of that relaxation, 0.14 eV is the correction for the cell's size, mostly for the ions' polarisation beyond it. The motion and its forces are only those within the cell. By the forces that set off that motion, the phonons' mean energy is 72 meV, and so the Huang–Rhys factor is 4.0. That makes the band 0.34 eV wide at half its height in the cold, and 0.36 eV at 300 K. The two states' parabolas cross 7.1 eV up, which is the classical barrier to capture without light. Any error in HSE06's gap passes into these energies.", "With the Fermi level less than 0.47 eV below the conduction-band bottom its energy is below zero, so it would form until it had pushed the Fermi level back.", "Only the nearest neighbours are listed, so longer bonds may be left out. HSE06 often makes so wide a gap too narrow, by a few tenths of an eV or, in the widest, by over 2 eV, so levels may lie further from one edge or both than is given, and one just inside the true gap may be missed. The edges' error also passes into the formation energies of charged states, and of those with a shallow or localised carrier."]}, "run_times": {"this_property": ["Our DFT code, r²SCAN single point (12 atoms, 72 k-points): 10 s on 4 vCPUs (AMD EPYC).", "Our DFT code, HSE06 single point with band energies (12 atoms, 64 k-points, bands at 2 k-points): 38 s on 16 vCPUs (AMD EPYC).", "Our DFT code, r²SCAN single point with band energies (12 atoms, 126 k-points, bands at 4 k-points): 13 s on 4 vCPUs (AMD EPYC).", "Our DFT code, r²SCAN DFPT Γ-point phonons, permittivity and Born charges with their ground state (12 atoms, 90 k-points, further k-points of its own for the field's response): 39 s on 16 vCPUs (Intel Xeon).", "pydefect, finite-size charge corrections, 13 runs: 2 to 3 s each on 4 vCPUs (AMD EPYC), summing to 27 s.", "Its runs, timed or not, include those on the perfect crystal, and any on an element, but not those behind its hull of competing phases."]}}